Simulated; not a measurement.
{"formula": "MgNi2H3", "space_group": "Cmce", "property": "optical response and colour of a metal", "method": {"name": "r²SCAN", "program": "dft", "known_error": "In our tests on 21 metals, its reflectance near 633 nm missed the measured one by 4 percentage points in the median, but by 19 to 28 in copper, TiN and AuAl₂, and in an earlier test by 38 in VN."}, "notes": ["The spectrum is that of independent particles, without local fields or spin–orbit coupling. The free electrons' damping isn't calculated, but taken as 0.1 eV. The transitions between bands are smeared by 0.1 eV, and their lifetimes, which would smooth peaks and dips, are left out.", "A reflectance is a flat surface's at normal incidence, and the colour is that of its mirror reflection in daylight. They and ε are means over polarisations. The film is free-standing and has that mean ε, and the sunlight is AM1.5G. The sphere is far smaller than the wavelength, and a value for a range is a mean over photon energy. The dip is the lowest clear local minimum from 390 to 750 nm, and its place is only rough.", "The lowest plasmon is taken as the first energy at which ε₁ rises through zero with an ε₂ under 2, or under 5 if that zero is sharp. The strongest peak of energy loss can lie far higher. Over 8 eV ε₁ often grazes zero, so the plasmon can be many eV wide, and another zero could have counted. Its energy hasn't been tested against measurement."], "structure": {"cell": {"a": 4.461, "b": 8.764, "c": 4.643}, "sites": [["Mg", "4a", 0, 0, 0], ["Ni", "8f", 0, 0.1847, 0.4483], ["H", "4b", 0.5, 0, 0], ["H", "8e", 0.25, 0.2878, 0.25]], "relaxed_in": "r²SCAN", "starting_structure": "a calculated one from the Open Quantum Materials Database"}, "values": {"unscreened_plasma_energy_of_free_electrons_eV": 4.03, "least_unscreened_plasma_energy_over_polarisations_eV": 3.37, "polarisation_of_plasmon_and_onset": "along a", "lowest_plasmon_eV": 18.88, "interband_onset_eV": null, "reflectance_percent": {"450 nm": 35, "550 nm": 27, "633 nm": 25, "650 nm": 26}, "permittivity_at_633_nm": {"ε1": 4.5, "ε2": 5.7}, "dip_in_reflectance": {"wavelength_nm": 610, "reflectance_percent": 25}, "interband_ε2": {"0.5 eV": 8.7, "0.75 eV": 7.3, "1 eV": 7.8, "1.25 eV": 6.7, "1.5 eV": 6.0, "2 eV": 5.4, "3 eV": 11, "5 eV": 6.6}, "colour_CIELAB": {"L*": 59, "a*": 0, "b*": -10, "C*": 10}, "sunlight_absorbed_by_an_opaque_piece_percent": 60, "daylight_through_a_10_nm_film_percent": 54, "width_of_hyperbolic_range_eV": 0.0, "absorption_of_a_small_sphere_in_water_um2_per_um3": {"400 to 700 nm": 13, "700 to 1350 nm": 14}, "mean_interband_ε2_from_800_to_2500_nm": 7.1}, "ground_state": {"method": "r²SCAN", "program": "dft", "energy_above_hull_meV_per_atom": 0, "magnetic_order": "none"}, "notes_on_the_results": {"notes": ["The free electrons' plasma energy is 4.03 eV (4.5 along a, 3.4 along b and 4.1 along c). The plasmon is given for light polarised along a, where the crystal conducts best. That polarisation's ε₁ first rises through zero at 1.73 eV, but with an ε₂ of 4.4 that is too damped to count as a plasmon. With such a loss a zero counts only if its width is under a fifth of its energy, and this one's width is 0.86 eV. The lowest zero that is sharp, or has little loss, is the plasmon at 18.88 eV.", "Up to 8 eV, the mean ε₂ of the transitions between bands has local peaks of 11 at 3.0 eV and 6.9 at 4.9 eV. For light polarised along a, the ε₂ of the transitions between bands is already over 1 at 0.3 eV, the lowest energy that is looked at, so no onset is given. A clear window, in which it stays under 1 just above the plasmon, is looked for only where the plasmon lies under 5 eV.", "At 633 nm, by axis, ε is 2.2 + 3.6i along a, 6.1 + 8.7i along b and 5.1 + 4.8i along c. Depending on the polarisation, it reflects 19% along a, 34% along b and 24% along c, a contrast of 15 points.", "Between 0.5 and 5 eV, a small sphere of it in water absorbs with its most prominent peak at 1.58 eV, where its cross-section for each volume is 17 μm² per μm³ and ε is −1.6 + 5.2i for the polarisation that absorbs most. By 5 eV that cross-section has risen further, to 53. The sphere's plasmon needs ε₁ near −3.5 and a small ε₂.", "From 1.13 eV to 1.73 eV, ε₁ is negative for one polarisation and positive for another. But to count as hyperbolic it has to be larger in size than ε₂ in both, and no such range is 0.05 eV wide. Within that stretch it comes nearest at 1.38 eV, where ε is −4.0 + 6.4i along a, 4.1 + 6.6i along b and 0.65 + 7.6i along c."]}, "run_times": {"this_property": ["r²SCAN single point with independent-particle optics (12 atoms, 672 k-points, 55 empty bands): 52 min on 4 vCPUs (AMD EPYC)."]}}